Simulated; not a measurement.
{"formula": "CsAcSnS3", "space_group": "P2_1/m", "property": "electric field gradients and quadrupole couplings", "method": {"name": "r²SCAN+rVV10", "program": "dft", "known_error": "In our tests on 74 crystals, 83 quadrupole couplings of various elements lay typically 10% from the measured ones, and within 25% four times in five, though small ones can be far off."}, "notes": ["The gradients are for atoms at rest. Vzz is the tensor's principal value of largest size. A coupling is the size of eQVzz/h, for the isotope's tabulated quadrupole moment Q (Stone, IAEA, INDC(NDS)-0833, 2021). A site's number counts its element's sites in the structure's order.", "Spin–orbit coupling is left out, which can move the gradients at and beside Sn. In our tests it moved some heavy elements' by next to nothing, and Bi's in Bi₂Se₃ by over half.", "We haven't compared a gradient at Ac with measurement, so the known error doesn't cover it.", "The remaining notes are on the crystal's structure and ground state.", "The gap in r²SCAN+rVV10 is typically 20 to 30% too narrow, by our tests."], "values": {"sites": {"Cs": {"Vzz_1e21_V_per_m2": -6.62, "asymmetry": 0.34, "isotope": "133Cs", "quadrupole_coupling_size_MHz": 0.549, "highest_NQR_line_MHz": 0.116}, "Ac": {"Vzz_1e21_V_per_m2": 19.4, "asymmetry": 0.72}, "Sn": {"Vzz_1e21_V_per_m2": -14.4, "asymmetry": 0.04}, "S1": {"Vzz_1e21_V_per_m2": 10.4, "asymmetry": 0.15, "Vzz_axis": "towards a neighbouring Sn", "isotope": "33S", "quadrupole_coupling_size_MHz": 17.5, "highest_NQR_line_MHz": 8.78}, "S2": {"Vzz_1e21_V_per_m2": 9.08, "asymmetry": 0.76, "Vzz_axis": "along b", "isotope": "33S", "quadrupole_coupling_size_MHz": 15.2, "highest_NQR_line_MHz": 8.32}, "S3": {"Vzz_1e21_V_per_m2": 0.99, "asymmetry": 0.17, "Vzz_axis": "along a", "isotope": "33S", "quadrupole_coupling_size_MHz": 1.66, "highest_NQR_line_MHz": 0.836}}}, "structure": {"cell": {"a": 8.878, "b": 4.257, "c": 11.741, "beta": 106.16}, "sites": [["Cs", "2e", 0.2435, 0.25, 0.2142], ["Ac", "2e", 0.8397, 0.25, 0.352], ["Sn", "2e", 0.3635, 0.25, 0.9349], ["S", "2e", 0.4077, 0.25, 0.7331], ["S", "2e", 0.8264, 0.25, 0.0923], ["S", "2e", 0.9215, 0.25, 0.6127]], "relaxed_in": "r²SCAN+rVV10", "starting_structure": "a calculated one from the Alexandria database"}, "ground_state": {"method": "r²SCAN+rVV10", "program": "dft", "energy_above_hull_meV_per_atom": 60, "magnetic_order": "none"}, "notes_on_the_results": {"notes": ["By Löwdin's projections, S1's p orbital along the axis of Vzz holds 1.39 electrons, and the two across it 1.64 each on average; S2's p orbital along the axis of Vzz holds 1.39 electrons, and the two across it 1.62 each on average; S3's p orbital along the axis of Vzz holds 1.56 electrons, and the two across it 1.56 each on average. These counts move charge from anions to cations, so they compare only between sites with like neighbours, and to about 0.03 electron. In our tests such counts followed large changes of a gradient, but not always those of about 10%."]}, "run_times": {"this_property": ["r²SCAN+rVV10 single point with electric field gradients (12 atoms, 100 k-points): 13 s on 16 vCPUs (Intel Xeon).", "r²SCAN+rVV10 single point (12 atoms, 100 k-points): 19 s on 16 vCPUs (Intel Xeon).", "Together these used 8.5 vCPU-minutes."]}}